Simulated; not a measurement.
{"material": "La3Ni2B2N3", "space_group": "I4/mmm (139)", "method": "Plane-wave PAW DFT in our DFT code, on a perfect, fully ordered crystal, which may really be disordered, or stable only at another pressure or temperature. The main method, r²SCAN, relaxed it at 0 K within its space group, and searched its primitive cell for a lower electronic or magnetic state. Its Fermi surface is in r²SCAN, PBEsol, LAK (the meta-GGA of Lebeda, Aschebrock and Kümmel), HSE06 and r²SCAN with spin–orbit coupling, all from that structure and any moments, with no further search. Spin–orbit coupling is left out unless it's named. The interpolated bands were cut into sheets at a row of energies, for a thermal mean at 295 K, and Chambers's formula was summed over the electrons' semiclassical orbits on them, without magnetic breakdown. Except in any section on phonons, the scattering isn't calculated. Every state is assumed to have either the same mean free path λ or the same relaxation time, whose size then cancels from the weak-field Hall coefficient.", "definitions": "The Hall tensor R is that of E = (R B) × J, and is negative for electrons. Its mean is a third of its trace. The Hall density is 1/|eR|, from that mean, and counts the carriers only for a single round pocket. ρλ is the resistivity times an equal path, and its mean is that of the mean conductivity. The Hall mobility is the size of the mean R over the mean resistivity, so in an anisotropic metal it mixes directions. It's left out where the anisotropy is extreme, or puts it above the mobility for every choice of axes. The ballistic conductance is per area of the named plane. x lies along a, y in the plane of a and b, and z at right angles to both.", "tests": "Our tests, as shares of a Hall tensor's largest component (or of 0.5e-10 m³/C, if that is more), for assumed scattering: in the main method, finer meshes and sheets moved about 4,000 metals' tensors at 0 K by a median 0.3%, about one in 100 by over 10%, and the worst by 56%. Our own sum over the triangles stands in for the orbits where the usual sheets failed, where ρλ differs over tenfold between directions, or where the tensors at 0 and 295 K lie very far apart. In PBEsol, VASP with BoltzTraP2 repeated 131 cells of up to 8 atoms within a median 2.5% for equal paths and 5% for equal times, though a tenth were over about 20% off, and the worst 73%. The finer settings moved the mean transverse magnetoresistance at 100 T nm by a median 0.3% of itself and up to 20%, where it's over 0.001%. HSE06's k-mesh is twice as coarse as the others', and neither it nor the phonons' meshes were tested.", "lab_check": "Our Hall coefficients missed their lab check, which was fixed beforehand for equal paths. In 15 nonmagnetic compounds at room temperature, two of them silicides and none an aluminide, the main method's differed from the measured ones by a median 59%, with one sign wrong, and 5 of 14 elements' signs were wrong too. For equal times the compounds' differed by 57%, with no sign wrong. With the phonons' own scattering they differed by 39%, with no sign wrong, in the 14 that gave a value. Most of the measurements are of films or were read off figures, and three doubtful ones were left out. Other studies of three of our worst misses, which we looked for only afterwards, differ from those used by up to tenfold and lie nearer to ours, so these figures may overstate our errors up to twofold.", "doubts": ["Some of these results are doubtful; see the notes after them."], "with_the_phonons'_scattering": "Its phonons weren't calculated, so its stability is unchecked too.", "Hall_coefficient_at_295_K_for_assumed_scattering_1e-10_m3_C": {"r²SCAN": {"equal_mean_free_paths": {"field along a": -4.2, "field along c": -1.36, "mean": -3.25}, "equal_relaxation_times": {"field along a": -5.18, "field along c": -1.64, "mean": -4.0}}, "PBEsol": {"equal_mean_free_paths": {"field along a": -4.09, "field along c": -1.36, "mean": -3.18}, "equal_relaxation_times": {"field along a": -4.99, "field along c": -1.76, "mean": -3.91}}, "LAK": {"equal_mean_free_paths": {"field along a": -4.28, "field along c": -1.38, "mean": -3.31}, "equal_relaxation_times": {"field along a": -5.31, "field along c": -1.68, "mean": -4.1}}, "HSE06": {"equal_mean_free_paths": {"field along a": -4.12, "field along c": -1.42, "mean": -3.22}, "equal_relaxation_times": {"field along a": -4.26, "field along c": -1.4, "mean": -3.31}}, "r²SCAN with spin–orbit coupling": {"equal_mean_free_paths": {"field along a": -4.24, "field along c": -1.39, "mean": -3.29}, "equal_relaxation_times": {"field along a": -5.14, "field along c": -1.58, "mean": -3.96}}}, "its_mean_for_equal_paths": {"sign": "All 5 methods with a value have it negative, though they share that assumption.", "range_across_methods_1e-10_m3_C": 0.13, "as_percent_of_their_mean_size": 4.0}, "from_that_mean": {"r²SCAN": {"sign": "as of electrons", "Hall_density_1e22_per_cm3": 1.92, "Hall_density_per_atom": 0.27, "Hall_mobility_for_each_nm_of_path_cm2_V_s": 2.2}, "PBEsol": {"sign": "as of electrons", "Hall_density_1e22_per_cm3": 1.96, "Hall_density_per_atom": 0.276, "Hall_mobility_for_each_nm_of_path_cm2_V_s": 2.2}, "LAK": {"sign": "as of electrons", "Hall_density_1e22_per_cm3": 1.88, "Hall_density_per_atom": 0.265, "Hall_mobility_for_each_nm_of_path_cm2_V_s": 2.21}, "HSE06": {"sign": "as of electrons", "Hall_density_1e22_per_cm3": 1.94, "Hall_density_per_atom": 0.273, "Hall_mobility_for_each_nm_of_path_cm2_V_s": 2.12}, "r²SCAN with spin–orbit coupling": {"sign": "as of electrons", "Hall_density_1e22_per_cm3": 1.9, "Hall_density_per_atom": 0.267, "Hall_mobility_for_each_nm_of_path_cm2_V_s": 2.21}}, "by_band_in_r²SCAN_for_equal_paths": {"about": "The bands near the Fermi level, upwards in energy, but for those with next to no part. Two that a screw axis sticks together on a face of the zone count as one.", "bands": [{"percent_of_the_conductivity": 37.7, "part_of_the_mean_Hall_coefficient_1e-10_m3_C": 0.642}, {"percent_of_the_conductivity": 31.6, "part_of_the_mean_Hall_coefficient_1e-10_m3_C": -1.13}, {"percent_of_the_conductivity": 19.5, "part_of_the_mean_Hall_coefficient_1e-10_m3_C": -1.78}, {"percent_of_the_conductivity": 11.3, "part_of_the_mean_Hall_coefficient_1e-10_m3_C": -0.981}]}, "magnetoresistance": {"about": "The rise of the resistivity in a field, in % and to no finer than 0.001, for equal paths. It depends only on the field times the path. A mean is over fields and currents along x, y and z. These values have no lab check.", "transverse_mean": {"r²SCAN": {"100 T nm": 2.3, "1000 T nm": 61.0}, "PBEsol": {"100 T nm": 2.3, "1000 T nm": 58.0}, "LAK": {"100 T nm": 2.2, "1000 T nm": 61.0}, "HSE06": {"100 T nm": 2.2, "1000 T nm": 59.0}, "r²SCAN with spin–orbit coupling": {"100 T nm": 1.9, "1000 T nm": 60.0}}, "longitudinal_mean": {"r²SCAN": {"100 T nm": 0.92, "1000 T nm": 19.0}, "PBEsol": {"100 T nm": 1.0, "1000 T nm": 20.0}, "LAK": {"100 T nm": 0.94, "1000 T nm": 20.0}, "HSE06": {"100 T nm": 1.2, "1000 T nm": 21.0}, "r²SCAN with spin–orbit coupling": {"100 T nm": 0.69, "1000 T nm": 18.0}}, "in_r²SCAN_at_100_T_nm": {"field along x": {"current along x": 0.32, "current along y": 0.15, "current along z": 6.0}, "field along y": {"current along x": 0.15, "current along y": 0.32, "current along z": 6.0}, "field along z": {"current along x": 0.62, "current along y": 0.62, "current along z": 2.1}}}, "Fermi_surface": {"r²SCAN": {"rho_lambda_1e-16_ohm_m2": {"along a": 11.5, "along c": 35.5, "mean": 14.8}, "mean_speed_1e5_m_s": 5.38, "ballistic_conductance_1e15_S_m2": {"(001)": 0.292, "(100)": 0.601, "(110)": 0.586, "(101)": 0.592, "(111)": 0.582}}, "PBEsol": {"rho_lambda_1e-16_ohm_m2": {"along a": 11.3, "along c": 32.2, "mean": 14.5}, "mean_speed_1e5_m_s": 5.19, "ballistic_conductance_1e15_S_m2": {"(001)": 0.312, "(100)": 0.611, "(110)": 0.596, "(101)": 0.602, "(111)": 0.592}}, "LAK": {"rho_lambda_1e-16_ohm_m2": {"along a": 11.5, "along c": 36.8, "mean": 15.0}, "mean_speed_1e5_m_s": 5.31, "ballistic_conductance_1e15_S_m2": {"(001)": 0.286, "(100)": 0.595, "(110)": 0.581, "(101)": 0.587, "(111)": 0.577}}, "HSE06": {"rho_lambda_1e-16_ohm_m2": {"along a": 11.7, "along c": 38.1, "mean": 15.2}, "mean_speed_1e5_m_s": 6.6, "ballistic_conductance_1e15_S_m2": {"(001)": 0.279, "(100)": 0.592, "(110)": 0.569, "(101)": 0.583, "(111)": 0.565}}, "r²SCAN with spin–orbit coupling": {"rho_lambda_1e-16_ohm_m2": {"along a": 11.5, "along c": 37.1, "mean": 14.9}, "mean_speed_1e5_m_s": 5.35, "ballistic_conductance_1e15_S_m2": {"(001)": 0.284, "(100)": 0.597, "(110)": 0.585, "(101)": 0.588, "(111)": 0.581}}}, "at_0_K": {"Hall_coefficient_1e-10_m3_C": {"r²SCAN": {"equal_mean_free_paths": {"field along a": -4.18, "field along c": -1.36, "mean": -3.24}, "equal_relaxation_times": {"field along a": -5.18, "field along c": -1.63, "mean": -4.0}}}, "largest_change_of_a_component_with_finer_meshes_and_sheets_in_r²SCAN": {"equal_mean_free_paths": {"1e-10_m3_C": 0.02, "percent_of_the_largest_component": 0.5}, "equal_relaxation_times": {"1e-10_m3_C": 0.016, "percent_of_the_largest_component": 0.3}}}, "copper_calculated_likewise": {"Hall_coefficient_at_295_K_1e-10_m3_C": {"with_the_phonons'_scattering": {"r²SCAN": -0.399, "PBEsol": -0.389, "RPBE": -0.477}, "equal_mean_free_paths": {"r²SCAN": -0.357, "PBEsol": -0.358, "LAK": -0.35, "HSE06": -0.375}, "equal_relaxation_times": {"r²SCAN": -0.452, "PBEsol": -0.453, "LAK": -0.444, "HSE06": -0.472}}, "transverse_magnetoresistance_at_100_T_nm_percent": {"r²SCAN": 0.027, "PBEsol": 0.027, "LAK": 0.027, "HSE06": 0.028}}, "structure_in_r²SCAN": {"conventional_cell": {"lengths_A": [3.7591, 3.7591, 19.9054], "angles_deg": [90.0, 90.0, 90.0]}, "primitive_vectors_A": [[-1.8796, 1.8796, 9.9527], [1.8796, -1.8796, 9.9527], [1.8796, 1.8796, -9.9527]], "fractional_sites": [["La", 0.0, 0.0, 0.0], ["La", 0.3692, 0.3692, 0.0], ["La", 0.6308, 0.6308, 0.0], ["Ni", 0.75, 0.25, 0.5], ["Ni", 0.25, 0.75, 0.5], ["B", 0.2004, 0.2004, 0.0], ["B", 0.7996, 0.7996, 0.0], ["N", 0.5, 0.5, 0.0], ["N", 0.1278, 0.1278, 0.0], ["N", 0.8722, 0.8722, 0.0]]}, "notes_on_the_results": {"doubts": ["In HSE06 the program warned of a possible lower state, with a gap or unpaired spins, though true metals can get that warning too. None was searched for.", "In r²SCAN its ρλ differs 3.1-fold between directions, so a polycrystal's Hall coefficient can lie far from this mean."]}, "run_times": ["relaxation of the crystal in our DFT code, with no result as it ran out of memory: 563 s on 32 vCPUs (AMD EPYC).", "r²SCAN relaxation of the crystal, with a search for lower electronic states, in our DFT code (10 atoms): 138 s on one H100.", "r²SCAN Fermi sheets at 295 K, with their orbits in a magnetic field, in our DFT code (10 atoms): 656 s on 16 vCPUs (Intel Xeon).", "r²SCAN Fermi sheets at 0 K, with their orbits in a magnetic field, in our DFT code, 2 runs (10 atoms): 54 to 327 s each on 16 vCPUs (AMD EPYC, Intel Xeon).", "PBEsol Fermi sheets at 295 K, with their orbits in a magnetic field, in our DFT code (10 atoms): 531 s on 16 vCPUs (Intel Xeon).", "LAK Fermi sheets at 295 K, with their orbits in a magnetic field, in our DFT code (10 atoms): 226 s on 16 vCPUs (Intel Xeon).", "HSE06 Fermi sheets at 295 K, with their orbits in a magnetic field, in our DFT code (10 atoms): 848 s on 16 vCPUs (Intel Xeon).", "r²SCAN with spin–orbit coupling Fermi sheets at 295 K, with their orbits in a magnetic field, in our DFT code (10 atoms): 449 s on 16 vCPUs (Intel Xeon)."]}